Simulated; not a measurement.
{"formula": "HfSn", "space_group": "P2_13", "property": "Raman spectrum", "method": {"name": "harmonic modes at Γ, from force constants by perturbation theory in r²SCAN", "program": "The DFT code, with our own scripts for the modes and their symmetries", "known_error": "In our tests on 8 metals, half of 23 measured Raman lines were met within 2.1%, but three were 13 to 15% off."}, "notes": ["The lines' areas aren't calculated.", "The k-points can move a metal's low modes far: in our tests a denser mesh raised one by half in one metal, and made a large imaginary one real in another.", "Wavevectors q are in the reciprocal axes of the conventional cell.", "The values leave out spin–orbit coupling."], "caution": "Some of these results are doubtful; see the notes after them.", "structure": {"cell": {"a": 5.643}, "sites": [["Hf", "4a", 0.107, 0.107, 0.107], ["Sn", "4a", 0.4066, 0.4066, 0.4066]], "relaxed_in": "r²SCAN", "starting_structure": "a measured one from the Crystallography Open Database"}, "values": {"lines_allowed_by_symmetry": 9, "strongest_line_cm-1": null, "strongest_line_percent_of_area": null, "strongest_line_efficiency_1e-9_per_cm_per_sr": null, "total_efficiency_1e-9_per_cm_per_sr": null, "lines": [{"frequency_cm-1": 64, "symmetry": "E", "kinetic_energy_and_motion": "Sn 52%, Hf 48%"}, {"frequency_cm-1": 65, "symmetry": "T", "kinetic_energy_and_motion": "Sn 61%, Hf 39%"}, {"frequency_cm-1": 69, "symmetry": "T", "kinetic_energy_and_motion": "Hf 63%, Sn 37%"}, {"frequency_cm-1": 122, "symmetry": "A", "kinetic_energy_and_motion": "Hf 89%"}, {"frequency_cm-1": 132, "symmetry": "T", "kinetic_energy_and_motion": "Sn 53%, Hf 47%"}, {"frequency_cm-1": 133, "symmetry": "E", "kinetic_energy_and_motion": "Hf 52%, Sn 48%"}, {"frequency_cm-1": 148, "symmetry": "T", "kinetic_energy_and_motion": "Hf 61%, Sn 39%"}, {"frequency_cm-1": 157, "symmetry": "A", "kinetic_energy_and_motion": "Sn 89%"}, {"frequency_cm-1": 191, "symmetry": "T", "kinetic_energy_and_motion": "Sn 70%, Hf 30%"}], "optical_modes_by_where_symmetry_allows_them": {"Raman": "2A + 2E", "Raman and infrared": "5T"}}, "ground_state": {"method": "r²SCAN", "program": "dft", "energy_above_hull_meV_per_atom": 98, "magnetic_order": "none"}, "notes_on_the_results": {"notes": ["In r²SCAN the crystal has no gap, so any laser would be in resonance.", "Its harmonic spectrum, by frozen waves, leaves it unsettled whether any mode is imaginary. The lowest came out at 6i cm⁻¹ at q = (1/5, 0, 0)."]}, "run_times": {"this_property": ["r²SCAN DFPT Γ-point phonons with their ground state (8 atoms, 500 k-points): 8.0 min on 16 vCPUs (AMD EPYC)."]}}